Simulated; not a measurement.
{"formula": "RbBaInP2", "space_group": "C2/m", "property": "refractive index and optical absorption", "method": {"name": "r²SCAN+rVV10 by independent particles, moved to HSE06's gap, without excitons, local fields, phonons or spin–orbit coupling", "program": "dft", "known_error": "In our tests on 54 crystals with direct gaps over 1.2 eV, it missed the refractive index measured below the gap by 3% on average, while Abbe numbers were about a quarter too high, and absorption near the edge was often only half the measured."}, "notes": ["The onsets share the error of HSE06's gap. In our tests on 150 semiconductors to which it gave 1 to 4 eV, HSE06 missed the measured gap by 0.3 eV on average, and was up to about 1 eV too narrow in ionic ones."], "caution": "Some of these results are doubtful; see the notes after them.", "values": {"refractive_index_at_long_wavelengths": 2.82, "electronic_permittivity": 7.94, "refractive_index_at_589_nm": 3.18, "refractive_index_at_589_nm_by_polarisation": {"along a": 3.06, "along b": 3.13, "perpendicular to the ab plane": 3.36}, "birefringence_at_long_wavelengths": 0.174, "birefringence_at_589_nm": 0.296, "abbe_number": null, "onset_of_direct_absorption_at_1_per_μm_eV": 1.12, "onset_above_band_gap_eV": 0.1, "onset_of_direct_absorption_at_10_per_μm_eV": 2.22, "direct_absorption_at_589_nm_per_μm": 8.9, "efficiency_of_an_ideal_solar_cell_0.5_μm_thick_by_direct_absorption_percent": 28.1}, "structure": {"cell": {"a": 16.879, "b": 4.427, "c": 9.802, "beta": 117.01}, "sites": [["Rb", "4i", 0.0946, 0, 0.4325], ["Ba", "4i", 0.2361, 0, 0.1746], ["In", "4i", 0.4423, 0, 0.1008], ["P", "4i", 0.1196, 0, 0.8181], ["P", "4i", 0.3883, 0, 0.8024]], "relaxed_in": "r²SCAN+rVV10", "starting_structure": "a calculated one from the Alexandria database"}, "ground_state": {"method": "r²SCAN+rVV10", "program": "dft", "energy_above_hull_meV_per_atom": 69, "magnetic_order": "none"}, "notes_on_the_results": {"notes": ["Every transition is moved up by 0.38 eV, which makes the least direct gap 1.06 eV, as in HSE06. The band gap in HSE06 is 1.02 eV, and without phonons nothing is absorbed between the two.", "The transition across r²SCAN+rVV10's least direct gap, at Γ, is allowed: its Kane energy 2|p|²/m is 1.07 eV, as a mean over polarisations.", "Some polarisation reaches 1 per μm at 1.07 eV, and at 1.77 eV all of them do, a spread of 0.71 eV. The first polarisation lies along b and the last nearly perpendicular to the ab plane, 90° apart.", "Up to 8 eV, the mean ε₂, smoothed by 0.1 eV, has peaks of 11 at 3.3 eV and 9.4 at 4.3 eV.", "Light of 589 nm lies above the direct gap, so the index there is the real part of a complex one, which we haven't tested and which can change fast with the wavelength. The mean index rises by 0.2731 from 656 to 486 nm, for an Abbe number of 8.0, which doesn't count, since the crystal absorbs at or near those wavelengths.", "Sunlight (AM1.5G) offers 47.1 mA/cm² above the band gap of 1.02 eV, of which a film 500 nm thick on a mirror, with no reflection at its front, absorbs 42.0. With only the radiative loss of a perfect absorber with that gap, a film's efficiency would be 28.1%.", "The remaining notes are on the crystal's structure and ground state.", "At its size, the gap in r²SCAN+rVV10 is typically 20 to 40% too narrow, by our tests, and can be under half the real one."]}, "run_times": {"this_property": ["HSE06 single point with band energies (10 atoms, 48 k-points, bands at 2 k-points): 15 s on 16 vCPUs (Intel Xeon).", "r²SCAN+rVV10 single point with independent-particle optics (10 atoms, 108 k-points, 109 bands, k·p interpolation between the k-points): 69 s on 4 vCPUs (Intel Xeon).", "r²SCAN+rVV10 single point with independent-particle optics (10 atoms, 108 k-points, 1 k-point for the optics, 27 empty bands): 45 s on 4 vCPUs (Intel Xeon).", "Together these used 12 vCPU-minutes."]}}